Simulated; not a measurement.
{"formula": "KC4N3", "space_group": "P-1", "property": "orbital make-up of the electronic states", "method": {"name": "r²SCAN, with Löwdin's projections of the states", "program": "our DFT code", "known_error": "In our tests on 61 crystals, our DFT code and VASP agreed within 0.05 eV on a centre and 1 point on a share nine times in ten, but another choice of orbitals often changes a share by 10 to 60% of itself, and typically moves a centre by 0.1 eV, or by 0.3 for an early metal's d and 0.7 for a metal's p."}, "notes": ["Our DFT code projects the states on free atoms' orbitals, made orthogonal by Löwdin's method, and our own script averages over energy, so counts and shares are approximate.", "A shell's centre is the mean energy of the middle 80% of its filled states, over all its element's atoms, and its marks are the means around their 10% and 90% points. Its count includes its share of the bonds, so a formally empty shell has one too.", "What a shell has below the lowest energy that is counted, as in the 2s bands of N, O and F, is left out, so its count can be short.", "Energies are from the valence-band top, and states are counted down to −12 eV, or −17 for K 3p. A shell may have gaps between its marks, so its centre is a mean and needn't be a level. Weight in a distant band can pull a mark far out, and the centre too.", "The shares of the highest filled and the lowest empty state are means over any states that are degenerate with them. Those within 0.3 eV can differ, since a flatter band nearby can outweigh that state.", "The rest of the states lies in shells that aren't named, such as most elements' outer s, or in no orbital, as between the atoms. Most metals' empty p shells aren't projected on, so their neighbours' counts and shares take in part of that weight.", "The remaining notes are on the crystal's structure and ground state.", "The gap in r²SCAN is typically 20 to 30% too narrow, by our tests."], "structure": {"cell": {"a": 3.851, "b": 8.705, "c": 8.831, "alpha": 75.38, "beta": 87.81, "gamma": 90.58}, "sites": [["K", "2i", 0.2149, 0.3269, 0.1996], ["C", "2i", 0.342, 0.0324, 0.8003], ["C", "2i", 0.3347, 0.3114, 0.8032], ["C", "2i", 0.4218, 0.1921, 0.7295], ["C", "2i", 0.4249, 0.7661, 0.4218], ["N", "2i", 0.2786, 0.8985, 0.8546], ["N", "2i", 0.2639, 0.4139, 0.8611], ["N", "2i", 0.2972, 0.7316, 0.5476]], "relaxed_in": "r²SCAN", "starting_structure": "a calculated one from the Materials Project"}, "values": {"filled_shells": {"K 3p": {"electrons_per_atom": 6.0, "centre_eV": -12.06, "lower_mark_eV": -12.2, "upper_mark_eV": -12.0}, "C 2p": {"electrons_per_atom": 2.5, "centre_eV": -5.39, "lower_mark_eV": -9.9, "upper_mark_eV": -1.9}, "N 2p": {"electrons_per_atom": 3.6, "centre_eV": -3.62, "lower_mark_eV": -4.6, "upper_mark_eV": -1.4}}, "shares_within_0.3_eV_of_the_valence_band_top_percent": {"N 2p": 57, "C 2p": 41, "the rest": 1}, "shares_within_0.3_eV_of_the_conduction_band_bottom_percent": {"N 2p": 44, "C 2p": 44, "the rest": 13}, "shares_of_the_highest_filled_state_percent": {"N 2p": 56, "C 2p": 43, "the rest": 1}, "shares_of_the_lowest_empty_state_percent": {"C 2p": 45, "N 2p": 41, "the rest": 14}}, "ground_state": {"method": "r²SCAN", "program": "our DFT code", "energy_above_hull_meV_per_atom": 278, "magnetic_order": "none"}, "notes_on_the_results": {"notes": ["The highest energy at which K 3p holds most of the states is −11.89 eV, and the next band begins 1.90 eV above that."]}, "run_times": {"this_property": ["Our DFT code, r²SCAN single point with density of states (16 atoms, 63 k-points, 735-point k-mesh for the density of states): 40 s on 16 vCPUs (AMD EPYC)."]}}